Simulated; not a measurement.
{"formula": "ScCrI6", "space_group": "P-31m", "property": "altermagnetism and spin splitting", "method": {"name": "r²SCAN+U+rVV10 (U = 1 eV on Cr)", "program": "dft", "known_error": "Its classing of a given order agreed with a second analysis for all 137 antiferromagnets in our tests, so it is as sure as the calculated order and structure."}, "notes": ["In the calculated order, spins are opposed in all of the Cr–Cr pairs at 6.80 Å and in none at 7.12 Å. The real crystal's pattern can be another.", "The values leave out spin–orbit coupling.", "The remaining notes are on the crystal's structure and ground state.", "In our tests on five chlorides and bromides, the gap in r²SCAN with a U was up to 1.5 eV too narrow.", "With spin–orbit coupling a gap in r²SCAN+U+rVV10 is usually too narrow, so it needn't be nearer the real one than the gap without.", "r²SCAN+U+rVV10 can choose the wrong magnetic order, or give one to a crystal that really has none."], "structure": {"cell": {"a": 7.124, "c": 6.798}, "sites": [["Sc", "1a", 0, 0, 0], ["Cr", "1b", 0, 0, 0.5], ["I", "6k", 0.3145, 0, 0.2625]], "relaxed_in": "r²SCAN+U+rVV10 (U = 1 eV on Cr)", "starting_structure": "a calculated one from the Alexandria database"}, "values": {"is_altermagnet": false, "largest_spin_moment_within_a_sphere_μB": 3.18}, "ground_state": {"method": "r²SCAN+U+rVV10", "program": "dft", "energy_above_hull_meV_per_atom": 40, "magnetic_order": "antiferromagnetic"}, "notes_on_the_results": {"notes": ["It isn't an altermagnet, since a translation takes one spin's atoms to the other's, which makes the two spins' bands the same at every k-point. None of the orders that were searched is one.", "The remaining notes are on the crystal's structure and ground state.", "The crystal's relaxation began in space group C2/m with 8 atoms in the primitive cell, and ended within 0.03 Å of the higher symmetry of space group P-31m."]}}